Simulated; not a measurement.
{"formula": "Mg6RuO8", "space_group": "Fm-3m", "property": "altermagnetism and spin splitting", "method": {"name": "r²SCAN", "program": "dft", "known_error": "Its classing of a given order agreed with a second analysis for all 137 antiferromagnets in our tests, so it is as sure as the calculated order and structure."}, "notes": ["The remaining notes are on the crystal's structure and ground state.", "r²SCAN can choose the wrong magnetic order, or give one to a crystal that really has none."], "caution": "The crystal's structure or ground state is in some doubt; see the notes after the results.", "structure": {"cell": {"a": 8.447}, "sites": [["Mg", "24d", 0, 0.25, 0.25], ["Ru", "4a", 0, 0, 0], ["O", "8c", 0.25, 0.25, 0.25], ["O", "24e", 0.2369, 0, 0]], "relaxed_in": "r²SCAN", "starting_structure": "a calculated one, made by putting other elements into a structure from the Materials Project or the Crystallography Open Database and relaxing it with the learned potential PET-OMat"}, "values": {"is_altermagnet": false, "largest_spin_moment_within_a_sphere_μB": 1.15}, "ground_state": {"method": "r²SCAN", "program": "dft", "energy_above_hull_meV_per_atom": 38, "magnetic_order": "antiferromagnetic"}, "notes_on_the_results": {"notes": ["In the calculated order, spins are opposed in 2/3 of the Ru–Ru pairs at 5.97 Å and in none at 8.45 Å. The real crystal's pattern can be another.", "It isn't an altermagnet, since a translation takes one spin's atoms to the other's, which makes the two spins' bands the same at every k-point. None of the orders that were searched is one.", "The remaining notes are on the crystal's structure and ground state.", "In its magnetic order, a distortion strains the crystal by up to 0.7% and shifts atoms by up to 0.03 Å, which is averaged out in the structure that is given.", "Without a U, the gap in r²SCAN of a compound with moments on an open d shell can be several times too narrow.", "The ground state leaves out spin–orbit coupling, which is strong on Ru, and can change or remove the moments, and with them the order and any gap."]}}